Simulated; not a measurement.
{"formula": "BaNb2O6", "space_group": "C2/m", "property": "effective masses", "method": {"name": "r²SCAN without spin–orbit coupling or phonons, as the bare bands' conductivity masses, averaged over each edge's carriers at 300 K", "program": "The DFT code and BoltzTraP2 26.3.1", "known_error": "In our tests against HSE06 with spin–orbit coupling, r²SCAN's mean masses were 8% off for the electrons of 12 semiconductors and 13% off for the holes of nine, which were mostly too light."}, "notes": ["A carrier's mass is the harmonic mean over directions.", "The distance to the next band is the least at one k-point, among the states within 0.1 eV of the edge.", "Coordinates of k are in the reciprocal axes of the conventional cell.", "The remaining notes are on the crystal's structure and ground state.", "In a wide-gap oxide of Ti, V, Nb, Ta, Mo or W, the gap in r²SCAN is typically 0 to 15% below the measured edge of absorption, by our tests."], "values": {"electron_mass_mₑ": 1.2, "electron_masses_by_direction_mₑ": {"along b": 0.6, "at 6° from the normal to the bc plane": 1.6, "at 6° from c": 7.7}, "electron_density_of_states_mass_mₑ": 1.8, "effective_density_of_conduction_states_at_300_K_per_cm3": 6.2e+19, "conduction_bottom_at": "zone-boundary point k = (1, 0, 0)", "distance_to_the_next_conduction_band_eV": 0.49, "hole_mass_mₑ": 1.9, "hole_masses_by_direction_mₑ": {"at 3° from the normal to the ab plane": 0.96, "at 3° from a": 2.8, "along b": 6.2}, "hole_density_of_states_mass_mₑ": 4.5, "effective_density_of_valence_states_at_300_K_per_cm3": 2.4e+20, "valence_top_at": "zone-boundary point k = (0.5, 0.5, 0)", "distance_to_the_next_valence_band_eV": 0.08}, "structure": {"cell": {"a": 9.911, "b": 3.91, "c": 7.852, "beta": 111.84}, "sites": [["Ba", "2a", 0, 0, 0], ["Nb", "4i", 0.1745, 0, 0.6141], ["O", "4i", 0.0081, 0, 0.6655], ["O", "4i", 0.3022, 0, 0.4371], ["O", "4i", 0.3103, 0, 0.8448]], "relaxed_in": "r²SCAN", "starting_structure": "a calculated one from the Alexandria database"}, "ground_state": {"method": "r²SCAN", "program": "dft", "energy_above_hull_meV_per_atom": 37, "magnetic_order": "none"}, "notes_on_the_results": {"notes": ["The remaining notes are on the crystal's structure and ground state.", "The crystal lies 37 meV per atom above another structure of this formula, a measured one (COD 1534920) in space group P2_1/c."]}, "run_times": {"this_property": ["r²SCAN single point with band energies (9 atoms, 72 k-points, bands at 125 k-points): 13 s on 4 vCPUs (AMD EPYC).", "r²SCAN single point with band energies, 4 runs (9 atoms, 72 k-points): from 6 s (bands at 299 k-points) to 10 s (bands at 320 k-points) on 16 vCPUs (AMD EPYC), summing to 31 s.", "BoltzTraP2, band interpolation and Boltzmann transport (9 atoms, 4 bands, 642 irreducible k-points): 10 s on 4 vCPUs (AMD EPYC).", "Together these used 9.8 vCPU-minutes."]}}